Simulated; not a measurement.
{"series": "Core levels after adsorption of N on metals with adsorbed O", "what_changes": "the metal, with its usual cover of O", "about": "These values are gathered from the members' own records, and the series may have further members that aren't given here. A pair of members is compared in the methods that have both. The methods disagree on it if two put it in opposite orders, each by more than any stated margin, and it's otherwise too close to tell if one is within that margin. Signs are counted likewise. A percentage is null where the mean size is within the margin. Agreement between methods doesn't show that they're right.", "quantities": [{"quantity": "N 1s binding energy from the Fermi level, in eV", "methods_and_checks": ["Plane-wave PAW DFT in VASP 6.6.1, as the difference of total energies with and without a core hole, corrected on a surface for the hole's periodic images. Each functional takes the same structure, which r²SCAN+rVV10 in our DFT code relaxed, mostly from a learned potential's proposal. Each element's binding energies are tied to one measured line, so the functionals' agreement on their size shows little, and it's their changes between members that test them. The runs have a frozen core, and on our test molecules r²SCAN's 2p shifts of Al, Si, P and S were on average 6 to 7% larger than all-electron PySCF's, by up to 0.6 eV, and some metals' were off by as large a share or more. A small shift whose initial- and final-state parts nearly cancel can be off by a larger one. A member with unlike atoms of an element gives the sort that its note names. Unless the quantity names an element, that atom can be of another element from one member to the next, as the one that binds comes first. Outside metals each face has its own zero, its vacuum level, so a change of binding energy between faces includes that of their potentials, and spectra wouldn't show it as it stands. Members can differ in their site and coverage, and their own records have the known errors."], "members": [{"member": "Mo(110), with half a layer of O in threefold hollows (2×1)", "note": "1s of N, bonded to 4 Mo of the surface", "r²SCAN": 396.9, "RPBE": 397.01, "PBEsol": 397.23}, {"member": "Ru(0001), with a quarter layer of O in hcp hollows (2×2)", "note": "1s of N, bonded to 3 Ru of the surface", "r²SCAN": 396.86, "RPBE": 396.97, "PBEsol": 397.18}, {"member": "Ir(111), with a quarter layer of O in fcc hollows (2×2)", "note": "1s of N, bonded to 3 Ir of the surface", "r²SCAN": 397.12, "RPBE": 397.23, "PBEsol": 397.44}], "agreement": {"margin": 0.1, "all methods": {"on_each_member's_sign": {"agree": 3, "disagree": 0}, "on_each_pair's_order": {"agree": 2, "disagree": 0, "too_close_to_tell": 1}}, "RPBE against r²SCAN": {"on_each_member's_sign": {"agree": 3, "disagree": 0}, "on_each_pair's_order": {"agree": 2, "disagree": 0, "too_close_to_tell": 1}, "mean_difference": 0.11, "mean_absolute_difference_as_percent_of_the_mean_size": 0.0, "mean_absolute_difference_in_changes_between_members_as_percent_of_their_mean_size": 0.0}, "PBEsol against r²SCAN": {"on_each_member's_sign": {"agree": 3, "disagree": 0}, "on_each_pair's_order": {"agree": 2, "disagree": 0, "too_close_to_tell": 1}, "mean_difference": 0.323, "mean_absolute_difference_as_percent_of_the_mean_size": 0.1, "mean_absolute_difference_in_changes_between_members_as_percent_of_their_mean_size": 3.8}}}, {"quantity": "shift from the substrate's own line, of a surface atom that the species has changed, in eV", "methods_and_checks": ["Plane-wave PAW DFT in VASP 6.6.1, as the difference of total energies with and without a core hole, corrected on a surface for the hole's periodic images. Each functional takes the same structure, which r²SCAN+rVV10 in our DFT code relaxed, mostly from a learned potential's proposal. Each element's binding energies are tied to one measured line, so the functionals' agreement on their size shows little, and it's their changes between members that test them. The runs have a frozen core, and on our test molecules r²SCAN's 2p shifts of Al, Si, P and S were on average 6 to 7% larger than all-electron PySCF's, by up to 0.6 eV, and some metals' were off by as large a share or more. A small shift whose initial- and final-state parts nearly cancel can be off by a larger one. A member with unlike atoms of an element gives the sort that its note names. Unless the quantity names an element, that atom can be of another element from one member to the next, as the one that binds comes first. Outside metals each face has its own zero, its vacuum level, so a change of binding energy between faces includes that of their potentials, and spectra wouldn't show it as it stands. Members can differ in their site and coverage, and their own records have the known errors."], "members": [{"member": "Mo(110), with half a layer of O in threefold hollows (2×1)", "note": "3d5/2 of surface Mo bonded to O and 9 Mo, and to N of the species", "r²SCAN": 0.14, "RPBE": 0.09, "PBEsol": 0.07}, {"member": "Ru(0001), with a quarter layer of O in hcp hollows (2×2)", "note": "3d5/2 of surface Ru bonded to 9 Ru, and to N of the species", "r²SCAN": -0.08, "RPBE": -0.09, "PBEsol": -0.08}, {"member": "Ir(111), with a quarter layer of O in fcc hollows (2×2)", "note": "4f7/2 of surface Ir bonded to 9 Ir, and to N of the species", "r²SCAN": -0.24, "RPBE": -0.24, "PBEsol": -0.23}], "agreement": {"margin": 0.1, "all methods": {"on_each_member's_sign": {"agree": 1, "disagree": 0, "too_close_to_tell": 2}, "on_each_pair's_order": {"agree": 3, "disagree": 0}}, "RPBE against r²SCAN": {"on_each_member's_sign": {"agree": 1, "disagree": 0, "too_close_to_tell": 2}, "on_each_pair's_order": {"agree": 3, "disagree": 0}, "mean_difference": -0.02, "mean_absolute_difference_as_percent_of_the_mean_size": 13.0, "mean_absolute_difference_in_changes_between_members_as_percent_of_their_mean_size": 13.2}, "PBEsol against r²SCAN": {"on_each_member's_sign": {"agree": 1, "disagree": 0, "too_close_to_tell": 2}, "on_each_pair's_order": {"agree": 3, "disagree": 0}, "mean_difference": -0.02, "mean_absolute_difference_as_percent_of_the_mean_size": 17.4, "mean_absolute_difference_in_changes_between_members_as_percent_of_their_mean_size": 21.1}}}]}